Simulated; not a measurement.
{"formula": "NbRuB3", "space_group": "Cmcm", "property": "Mössbauer parameters", "of": {"nucleus": "99Ru"}, "method": {"name": "r²SCAN", "program": "dft", "known_error": "In our tests its isomer shifts missed 11 measured ones by 0.06 mm/s on average, of a range of 1.9."}, "notes": ["The parameters are for atoms at rest. Velocities are for the γ ray of 89.4 keV. The coupling is eQVzz, for the excited level's tabulated quadrupole moment Q of +231 mb (Stone, IAEA, INDC(NDS)-0833, 2021).", "The hyperfine field rests on the calculated magnetic order, leaves out its orbital and dipolar parts, which can be as large, and isn't given as a value. In our tests on two oxides, with parallel spins, it was 0.9 and 2.9 times the measured one.", "The isomer shift is against Ru metal, from the density at the nucleus by a straight line that is fitted to the measured shifts of 11 sites. Four of those are complex ions, which we calculated in salts of our own choice. We haven't compared this nucleus's calculated couplings with measured ones.", "The gradients are those of the magnetic state, whose order, uneven filling of the orbitals or slight distortion can give a site a gradient or an asymmetry that the structure's symmetry forbids.", "Where the asymmetry is near 1, the signs and Vzz's axis say little."], "caution": "The crystal's structure or ground state is in some doubt; see the notes after the results.", "values": {"sites": {"Ru": {"isomer_shift_mm_per_s": -0.4, "quadrupole_coupling_mm_per_s": -0.36, "Vzz_1e21_V_per_m2": -4.67, "asymmetry": 0.86, "Vzz_axis": "along b (towards a neighbouring B)", "contact_hyperfine_field_T": null}}}, "structure": {"cell": {"a": 3.343, "b": 18.376, "c": 3.068}, "sites": [["Nb", "4c", 0, 0.0736, 0.25], ["Ru", "4c", 0, 0.7993, 0.25], ["B", "4c", 0, 0.375, 0.25], ["B", "4c", 0, 0.4752, 0.25], ["B", "4c", 0, 0.6786, 0.25]], "relaxed_in": "r²SCAN", "starting_structure": "a calculated one from the Alexandria database"}, "ground_state": {"method": "r²SCAN", "program": "dft", "energy_above_hull_meV_per_atom": 0, "magnetic_order": "antiferromagnetic", "kind_of_order_is_decided_in_this_method": false}, "notes_on_the_results": {"notes": ["At Ru the calculation gives a contact hyperfine field of size 4.8 T.", "By Löwdin's projections, Ru's d orbitals hold 7.17 electrons, and dxy + dx²−y² − (dxz + dyz)/2 − dz² is +0.01, with z along the axis of Vzz. These counts move charge from anions to cations, so they compare only between sites with like neighbours, and to about 0.03 electron. A positive imbalance makes Vzz more positive, but uneven p orbitals, which aren't counted, often outweigh it.", "The remaining notes are on the crystal's structure and ground state.", "The magnetic order is undecided, since the lowest states are too close to rank with confidence. Only some starts reach its moments, and DFT often gives such a metal moments that the real one lacks, so this one's may not be real."]}, "run_times": {"this_property": ["r²SCAN single point with electric field gradients, 2 runs (20 atoms, spin-polarised): 60 s (484 k-points) and 93 s (1,056 k-points) on 16 vCPUs (AMD EPYC).", "r²SCAN single point (20 atoms, 480 k-points, spin-polarised): 80 s on 16 vCPUs (AMD EPYC).", "Together these used 62 vCPU-minutes."]}}